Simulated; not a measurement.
{"formula": "CsSb(SO4)2", "space_group": "P2_12_12_1", "property": "electric field gradients and quadrupole couplings", "method": {"name": "r²SCAN", "program": "dft", "known_error": "In our tests on 74 crystals, 83 quadrupole couplings of various elements lay typically 10% from the measured ones, and within 25% four times in five, though small ones can be far off."}, "notes": ["The gradients are for atoms at rest. Vzz is the tensor's principal value of largest size. A coupling is the size of eQVzz/h, for the isotope's tabulated quadrupole moment Q (Stone, IAEA, INDC(NDS)-0833, 2021). A site's number counts its element's sites in the structure's order.", "Spin–orbit coupling is left out, which can move the gradients at and beside Sb. In our tests it moved some heavy elements' by next to nothing, and Bi's in Bi₂Se₃ by over half.", "The remaining notes are on the crystal's structure and ground state.", "The gap in r²SCAN is typically 20 to 30% too narrow, by our tests."], "caution": "Some of these results are doubtful; see the notes after them.", "structure": {"cell": {"a": 5.26, "b": 9.715, "c": 14.987}, "sites": [["Cs", "4a", 0.237, 0.1625, 0.2607], ["Sb", "4a", 0.2092, 0.5098, 0.4805], ["S", "4a", 0.2299, 0.1733, 0.903], ["S", "4a", 0.2367, 0.1548, 0.5851], ["O", "4a", 0.0072, 0.0716, 0.6114], ["O", "4a", 0.0074, 0.8707, 0.3931], ["O", "4a", 0.0319, 0.9316, 0.1175], ["O", "4a", 0.0601, 0.1179, 0.8362], ["O", "4a", 0.1368, 0.1425, 0.9954], ["O", "4a", 0.2184, 0.3318, 0.8932], ["O", "4a", 0.2402, 0.2823, 0.6347], ["O", "4a", 0.2444, 0.8319, 0.9887]], "relaxed_in": "r²SCAN", "starting_structure": "a calculated one from the Materials Project"}, "values": {"sites": {"Cs": {"Vzz_1e21_V_per_m2": 2.32, "asymmetry": 0.78, "isotope": "133Cs", "quadrupole_coupling_size_MHz": 0.192, "highest_NQR_line_MHz": 0.038}, "Sb": {"Vzz_1e21_V_per_m2": -24.4, "asymmetry": 0.11, "Vzz_axis": "at 38° to its shortest bond (to O)", "isotope": "121Sb", "quadrupole_coupling_size_MHz": 320, "highest_NQR_line_MHz": 95.7}, "S1": {"Vzz_1e21_V_per_m2": 4.61, "asymmetry": 0.92, "isotope": "33S", "quadrupole_coupling_size_MHz": 7.73, "highest_NQR_line_MHz": 4.37}, "S2": {"Vzz_1e21_V_per_m2": -4.61, "asymmetry": 0.83, "isotope": "33S", "quadrupole_coupling_size_MHz": 7.73, "highest_NQR_line_MHz": 4.29}, "O1": {"Vzz_1e21_V_per_m2": 14.2, "asymmetry": 0.3, "isotope": "17O", "quadrupole_coupling_size_MHz": 8.76, "highest_NQR_line_MHz": 2.58}, "O2": {"Vzz_1e21_V_per_m2": 12.7, "asymmetry": 0.14, "isotope": "17O", "quadrupole_coupling_size_MHz": 7.89, "highest_NQR_line_MHz": 2.36}, "O3": {"Vzz_1e21_V_per_m2": 14.3, "asymmetry": 0.52, "isotope": "17O", "quadrupole_coupling_size_MHz": 8.83, "highest_NQR_line_MHz": 2.53}, "O4": {"Vzz_1e21_V_per_m2": 12.5, "asymmetry": 0.14, "isotope": "17O", "quadrupole_coupling_size_MHz": 7.74, "highest_NQR_line_MHz": 2.31}, "O5": {"Vzz_1e21_V_per_m2": 13.7, "asymmetry": 0.33, "isotope": "17O", "quadrupole_coupling_size_MHz": 8.46, "highest_NQR_line_MHz": 2.49}, "O6": {"Vzz_1e21_V_per_m2": 15.3, "asymmetry": 0.44, "isotope": "17O", "quadrupole_coupling_size_MHz": 9.48, "highest_NQR_line_MHz": 2.75}, "O7": {"Vzz_1e21_V_per_m2": 12.6, "asymmetry": 0.09, "isotope": "17O", "quadrupole_coupling_size_MHz": 7.79, "highest_NQR_line_MHz": 2.33}, "O8": {"Vzz_1e21_V_per_m2": 12.7, "asymmetry": 0.11, "isotope": "17O", "quadrupole_coupling_size_MHz": 7.89, "highest_NQR_line_MHz": 2.36}}}, "ground_state": {"method": "r²SCAN", "program": "dft", "energy_above_hull_meV_per_atom": 0, "magnetic_order": "none"}, "notes_on_the_results": {"notes": ["Among the atoms of Sb, Vzz lies along 4 different directions.", "By Löwdin's projections, Sb's p orbital along the axis of Vzz holds 0.64 electrons, and the two across it 0.46 each on average. These counts move charge from anions to cations, so they compare only between sites with like neighbours, and to about 0.03 electron. In our tests an imbalance of under 0.2 electron followed the gradient poorly.", "Where the asymmetry is near 1, Vzz's sign and axis say little."]}, "run_times": {"this_property": ["r²SCAN single point with electric field gradients (48 atoms, 60 k-points): 42 s on 16 vCPUs (AMD EPYC).", "r²SCAN single point (48 atoms, 60 k-points): 50 s on 16 vCPUs (AMD EPYC).", "Together these used 25 vCPU-minutes."]}}